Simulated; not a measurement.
{"series": "Capture at the levels of Lu_Hf–Mg_Hf in monoclinic HfO₂", "what_changes": "the charge", "about": "These values are gathered from the members' own records, and the series may have further members that aren't given here. A pair of members is compared in the methods that have both. The methods disagree on it if two put it in opposite orders, each by more than any stated margin, and it's otherwise too close to tell if one is within that margin. Signs are counted likewise. A percentage is null where the mean size is within the margin. Agreement between methods doesn't show that they're right.", "quantities": [{"quantity": "the level above the valence band, in eV", "methods_and_checks": ["DFT, in supercells of 120 to 224 sites, with the screened hybrid HSE06, r²SCAN with 1/ε∞ of exact exchange (DD-r²SCAN), the middle-range hybrid HISS and plain r²SCAN. Each has its own band edges and its own curves, along the line between the two charges' minima. A small v is a vacancy. HSE06's levels passed their lab check, missing 55 measured ones, mostly in Si, Ge and GaN, by 0.13 eV on average (10% of the gap), while HISS's and r²SCAN's failed it. HSE06's differences within a host missed by 0.14 eV, nearly their own mean size, its only three in oxides were about 0.4 eV too shallow, and no gate oxide or silicon nitride was checked."], "members": [{"member": "(+2/+1)", "note": "Its own record has further notes. The search for starts, in HSE06 or r²SCAN, met a state well under its own lowest Lu_Hf–Mg_Hf(+2), at this charge or another, in which the host had rearranged further or another defect had formed. That state wasn't taken as a start. The search for starts, in HSE06 or r²SCAN, met a state well under its own lowest Lu_Hf–Mg_Hf(+1), at this charge or another, in which the host had rearranged further or another defect had formed. That state wasn't taken as a start.", "HSE06": 0.24, "DD-r²SCAN": 0.75, "HISS": 0.78}, {"member": "(0/-1)", "note": "Its own record has further notes.", "HSE06": 1.05, "DD-r²SCAN": 1.43, "HISS": 1.52, "r²SCAN": 0.36}], "agreement": {"margin": 0.03, "all methods": {"on_each_member's_sign": {"disagree": 0}, "on_each_pair's_order": {"disagree": 0}}, "DD-r²SCAN against HSE06": {"on_each_member's_sign": {"disagree": 0}, "on_each_pair's_order": {"disagree": 0}, "mean_difference": 0.445, "mean_absolute_difference_as_percent_of_the_mean_size": 69.0, "mean_absolute_difference_in_changes_between_members_as_percent_of_their_mean_size": 16.0}, "HISS against HSE06": {"on_each_member's_sign": {"disagree": 0}, "on_each_pair's_order": {"disagree": 0}, "mean_difference": 0.505, "mean_absolute_difference_as_percent_of_the_mean_size": 78.3, "mean_absolute_difference_in_changes_between_members_as_percent_of_their_mean_size": 8.6}}}, {"quantity": "the mean of the two charges' relaxation energies, in eV", "methods_and_checks": ["DFT, in supercells of 120 to 224 sites, with the screened hybrid HSE06, r²SCAN with 1/ε∞ of exact exchange (DD-r²SCAN), the middle-range hybrid HISS and plain r²SCAN. Each has its own band edges and its own curves, along the line between the two charges' minima. A small v is a vacancy. These missed their lab check: 20 in HSE06, mostly in GaN, were too large by 0.17 eV on average (53% of their mean), as an offset and not a factor, though changes within a host were good to 28%."], "members": [{"member": "(+2/+1)", "note": "Its own record has further notes. HSE06's, DD-r²SCAN's and HISS's rest on an extended curve.", "HSE06": 1.18, "DD-r²SCAN": 1.26, "HISS": 1.4}, {"member": "(0/-1)", "note": "Its own record has further notes. HSE06's, DD-r²SCAN's and r²SCAN's rest on an extended curve.", "HSE06": 1.43, "DD-r²SCAN": 1.53, "HISS": 1.63, "r²SCAN": 0.99}], "agreement": {"margin": 0.03, "all methods": {"on_each_member's_sign": {"disagree": 0}, "on_each_pair's_order": {"disagree": 0}}, "DD-r²SCAN against HSE06": {"on_each_member's_sign": {"disagree": 0}, "on_each_pair's_order": {"disagree": 0}, "mean_difference": 0.09, "mean_absolute_difference_as_percent_of_the_mean_size": 6.9, "mean_absolute_difference_in_changes_between_members_as_percent_of_their_mean_size": 8.0}, "HISS against HSE06": {"on_each_member's_sign": {"disagree": 0}, "on_each_pair's_order": {"disagree": 0}, "mean_difference": 0.21, "mean_absolute_difference_as_percent_of_the_mean_size": 16.1, "mean_absolute_difference_in_changes_between_members_as_percent_of_their_mean_size": 8.0}}}, {"quantity": "the classical barrier to capturing a hole, in eV, where the level is in the gap and the curves give one under 2.5", "methods_and_checks": ["DFT, in supercells of 120 to 224 sites, with the screened hybrid HSE06, r²SCAN with 1/ε∞ of exact exchange (DD-r²SCAN), the middle-range hybrid HISS and plain r²SCAN. Each has its own band edges and its own curves, along the line between the two charges' minima. A small v is a vacancy. These missed their lab check: half of 16 in HSE06 were 0.12 to 2.3 eV where the measured activation energy is under 0.09, so a high one doesn't show that the real capture is slow."], "members": [{"member": "(+2/+1)", "note": "Its own record has further notes. HSE06's, DD-r²SCAN's and HISS's rest on an extended curve.", "DD-r²SCAN": 0.04, "HISS": 0.07}, {"member": "(0/-1)", "note": "Its own record has further notes. HSE06's, DD-r²SCAN's, HISS's and r²SCAN's rest on an extended curve.", "HSE06": 0.02, "DD-r²SCAN": 0.0, "HISS": 0.0, "r²SCAN": 0.08}]}]}